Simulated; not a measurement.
{"formula": "Zr2CoRhSb2", "space_group": "Pm", "property": "effective masses", "method": {"name": "r²SCAN without spin–orbit coupling or phonons, as the bare bands' conductivity masses, averaged over each edge's carriers at 300 K", "program": "The DFT code and BoltzTraP2 26.3.1", "known_error": "We have no test on the edges of a gap that may lie between d levels, whose masses depend strongly on the functional."}, "notes": ["A carrier's mass is the harmonic mean over directions.", "The distance to the next band is the least at one k-point, among the states within 0.1 eV of the edge.", "Spin–orbit coupling on its heavy atoms can change the masses markedly.", "Coordinates of k are in the reciprocal axes of the conventional cell.", "The remaining notes are on the crystal's structure and ground state.", "r²SCAN puts the magnetic metals Cr, Fe and Co too low in energy beside many of their compounds, so one that has been made can seem unstable, most of all where that element is among its competing phases."], "caution": "The crystal's structure or ground state is in some doubt; see the notes after the results.", "structure": {"cell": {"a": 7.583, "b": 4.37, "c": 14.507, "beta": 99.89}, "sites": [["Zr", "1a", 0, 0, 0], ["Zr", "1a", 0.2429, 0, 0.7488], ["Zr", "1a", 0.4907, 0, 0.4906], ["Zr", "1a", 0.7512, 0, 0.2493], ["Zr", "1b", 0.2388, 0.5, 0.248], ["Zr", "1b", 0.4859, 0.5, 0.9961], ["Zr", "1b", 0.7419, 0.5, 0.7458], ["Zr", "1b", 0.9916, 0.5, 0.49], ["Co", "1a", 0.0573, 0, 0.1862], ["Co", "1a", 0.3036, 0, 0.9351], ["Co", "1a", 0.8063, 0, 0.4308], ["Co", "1b", 0.3035, 0.5, 0.4303], ["Rh", "1a", 0.554, 0, 0.6821], ["Rh", "1b", 0.0547, 0.5, 0.6829], ["Rh", "1b", 0.5566, 0.5, 0.1851], ["Rh", "1b", 0.8063, 0.5, 0.9353], ["Sb", "1a", 0.1195, 0, 0.3706], ["Sb", "1a", 0.3625, 0, 0.1212], ["Sb", "1a", 0.6112, 0, 0.8736], ["Sb", "1a", 0.8658, 0, 0.614], ["Sb", "1b", 0.1235, 0.5, 0.8738], ["Sb", "1b", 0.3642, 0.5, 0.614], ["Sb", "1b", 0.6186, 0.5, 0.3738], ["Sb", "1b", 0.8756, 0.5, 0.1249]], "relaxed_in": "r²SCAN", "starting_structure": "a calculated one from the Open Quantum Materials Database"}, "values": {"electron_mass_mₑ": 1.9, "electron_masses_by_direction_mₑ": {"at 4° from the normal to the bc plane": 1.3, "along b": 1.8, "at 4° from c": 4.4}, "electron_density_of_states_mass_mₑ": 1.9, "effective_density_of_conduction_states_at_300_K_per_cm3": 6.5e+19, "conduction_bottom_at": "zone-boundary point k = (0.5, 0.5, −0.5)", "distance_to_the_next_conduction_band_eV": 0.14, "hole_mass_mₑ": 0.95, "hole_masses_by_direction_mₑ": {"along b": 0.61, "at 3° from a": 0.76, "at 3° from the normal to the ab plane": 5.0}, "hole_density_of_states_mass_mₑ": 1.5, "effective_density_of_valence_states_at_300_K_per_cm3": 4.5e+19, "valence_top_at": "Γ", "distance_to_the_next_valence_band_eV": 0.01}, "ground_state": {"method": "r²SCAN", "program": "dft", "energy_above_hull_meV_per_atom": 12, "magnetic_order": "none"}, "notes_on_the_results": {"notes": ["The remaining notes are on the crystal's structure and ground state.", "Without spin–orbit coupling, a narrow gap in r²SCAN of a compound of Sb, Te, Hg or Tl can be too wide as well as too narrow."]}, "run_times": {"this_property": ["r²SCAN single point with band energies, 6 runs (24 atoms, 24 k-points): from 30 s (bands at 39 k-points) to 3.6 min (bands at 320 k-points) on 16 vCPUs (AMD EPYC), summing to 14 min.", "BoltzTraP2, band interpolation and Boltzmann transport (24 atoms, 13 bands, 694 irreducible k-points): 22 s on 4 vCPUs (AMD EPYC).", "Together these used 3.8 vCPU-hours."]}}